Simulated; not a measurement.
{"formula": "C8H10MnN12", "space_group": "P-1", "property": "magnetic ground state among collinear orders", "method": {"name": "r²SCAN+rVV10", "program": "dft", "known_error": "On insulators without a U in our tests, it told rightly whether a magnet has a net moment or is an antiferromagnet in 124 of 135, missed measured ordered moments by 0.4 μB on average, and gave an order to 9 of 22 that really have none. Its competing phases and elements may have used any of our builds. Put on one zero, their energies agreed within 0.13 meV per atom in nine of ten, but about one magnetic run in fifty ended in another state."}, "notes": ["The moments are spins alone, and a site's is that within a sphere whose radius is about 0.4 of its atom's shortest bond.", "A label such as N5 counts that element's sites, in the structure's order.", "r²SCAN makes azides too stable beside N₂. So an azide can seem stable though the real one would release energy by giving off N₂.", "Without a U, the gap in r²SCAN+rVV10 of a compound with moments on an open d shell can be several times too narrow."], "caution": "Some of these results are doubtful; see the notes after them.", "values": {"magnetic_order": "ferromagnetic", "kind_of_order_is_decided_in_this_method": false, "net_moment_μB_per_formula_unit": 5.0, "magnetisation_T": 0.19, "site_moments_μB": {"Mn": 4.18, "N5": 0.04}, "list_of_orders": [{"order": "spins opposed in none of the Mn–Mn pairs at 3.43 Å, all at 7.63 Å and all at 12.36 Å", "energy_meV_per_magnetic_atom": -0.3}, {"order": "spins opposed in none of the Mn–Mn pairs at 3.43 Å, all at 7.63 Å and none at 12.36 Å", "energy_meV_per_magnetic_atom": -0.3}, {"order": "spins opposed in none of the Mn–Mn pairs at 3.43 Å, none at 7.63 Å and all at 12.36 Å", "energy_meV_per_magnetic_atom": 0.0}, {"order": "parallel spins", "energy_meV_per_magnetic_atom": 0}, {"order": "spins opposed in all of the Mn–Mn pairs at 3.43 Å, all at 7.63 Å and none at 12.36 Å", "energy_meV_per_magnetic_atom": 8.7}]}, "structure": {"cell": {"a": 3.43, "b": 7.633, "c": 12.36, "alpha": 102.11, "beta": 97.06, "gamma": 97.99}, "sites": [["Mn", "1a", 0, 0, 0], ["C", "2i", 0.0245, 0.2989, 0.2138], ["C", "2i", 0.0487, 0.3871, 0.3281], ["C", "2i", 0.1853, 0.0431, 0.265], ["C", "2i", 0.2115, 0.1305, 0.376], ["N", "2i", 0.02, 0.4411, 0.6434], ["N", "2i", 0.0908, 0.1308, 0.1838], ["N", "2i", 0.1444, 0.3001, 0.4088], ["N", "2i", 0.4597, 0.8297, 0.0286], ["N", "2i", 0.4654, 0.3858, 0.8628], ["N", "2i", 0.4952, 0.7194, 0.0837], ["H", "2i", 0.0549, 0.6317, 0.8515], ["H", "2i", 0.07, 0.3938, 0.5632], ["H", "2i", 0.1601, 0.3931, 0.7053], ["H", "2i", 0.2396, 0.9051, 0.2404], ["H", "2i", 0.2883, 0.061, 0.4419]], "relaxed_in": "r²SCAN+rVV10", "starting_structure": "a measured one from the Crystallography Open Database"}, "ground_state": {"method": "r²SCAN+rVV10", "program": "dft", "energy_above_hull_meV_per_atom": 242}, "notes_on_the_results": {"notes": ["By their coarse meshes of k-points, the list's energies can be several meV off.", "The magnetic order is undecided, since the lowest states are too close to rank with confidence. One of them has opposed spins and no net moment, and the values are for another.", "No state is clearly lower than this one, of those found from ten collinear starts. The list's distances and energies, per Mn, are from rougher runs with fewer k-points, on the structure relaxed from parallel spins. With the full k-points, and relaxed only where that promised a gain, the best other state lies 0.3 meV per Mn lower. That is so slight that parallel spins are shown by convention. In the rougher runs, an opposed order at −0.3 meV per Mn has a gap in r²SCAN+rVV10 that is 0.08 eV wider than parallel spins'. The list leaves out further states, from +3.8 up.", "Holding a net 1 μB per Mn in place of 5 costs 1.8 eV with no atom moved, so that wasn't relaxed. Holding a net 3 μB per Mn in place of 5 costs 1.5 eV with no atom moved, so that wasn't relaxed."]}}